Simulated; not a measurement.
{"formula": "Lu2Ti2O5Se2", "space_group": "I4/mmm", "property": "effective masses", "method": {"name": "r²SCAN without spin–orbit coupling or phonons, as the bare bands' conductivity masses, averaged over each edge's carriers at 300 K", "program": "The DFT code and BoltzTraP2 26.3.1"}, "notes": ["A carrier's mass is the harmonic mean over directions.", "The distance to the next band is the least at one k-point, among the states within 0.1 eV of the edge.", "r²SCAN puts lutetium's filled 4f level too high, so it may form the valence top here or mix into it, where a real crystal's doesn't.", "Values are capped at 50 mₑ. A heavier mass is only rough, and the interpolation's noise can make it far too light.", "Coordinates of k are in the reciprocal axes of the conventional cell."], "caution": "Some of these results are doubtful; see the notes after them.", "structure": {"cell": {"a": 3.754, "c": 24.126}, "sites": [["Lu", "4e", 0, 0, 0.3443], ["Ti", "4e", 0, 0, 0.0747], ["O", "2a", 0, 0, 0], ["O", "8g", 0, 0.5, 0.0946], ["Se", "4e", 0, 0, 0.2006]], "relaxed_in": "r²SCAN", "starting_structure": "a calculated one from the Alexandria database"}, "values": {"electron_mass_mₑ": 0.92, "electron_masses_by_direction_mₑ": {"in the ab plane": 0.61, "along c": "over 50"}, "electron_density_of_states_mass_mₑ": 2.1, "effective_density_of_conduction_states_at_300_K_per_cm3": 7.5e+19, "conduction_bottom_at": "Γ", "distance_to_the_next_conduction_band_eV": 0.02, "hole_mass_mₑ": 0.76, "hole_masses_by_direction_mₑ": {"in the ab plane": 0.52, "along c": 10}, "hole_density_of_states_mass_mₑ": 2.7, "effective_density_of_valence_states_at_300_K_per_cm3": 1.1e+20, "valence_top_at": "zone-boundary point k = (0, 0, 1)", "distance_to_the_next_valence_band_eV": 0.0}, "ground_state": {"method": "r²SCAN", "program": "dft", "energy_above_hull_meV_per_atom": 15, "magnetic_order": "none"}, "notes_on_the_results": {"notes": ["Electrons, whose edge lies at Γ: 0.61 mₑ in the ab plane and over 21000 along c, with a harmonic mean of 0.92. Their density-of-states mass, with all bands and valleys, is 2.08 mₑ. At the edge's own wavevector, the next band lies 0.02 eV higher. Among the states within 0.1 eV of the edge, that vertical distance is no smaller.", "The valence band comes within 0.02 eV of its top at Γ too.", "Two bands meet at the valence top, to within 5 meV.", "The gap of these bands, 0.49 eV, is well under HSE06's with spin–orbit coupling, 1.02, so their edges may be other states than the real ones, or have other shapes.", "The remaining notes are on the crystal's structure and ground state.", "In r²SCAN, a gap as narrow as this crystal's is often half the real one, or less."], "on_the_method": {"known_error": "These bands' gap is far from HSE06's, which our tests don't cover, and a light band's mass can then be off by a factor of two or more."}}, "run_times": {"this_property": ["r²SCAN single point with band energies, 3 runs (11 atoms, 128 k-points): from 10 s (bands at 2 k-points) to 30 s (bands at 106 k-points) on 4 vCPUs (Intel Xeon), summing to 56 s.", "r²SCAN single point with band energies, 4 runs (11 atoms, 128 k-points): from 13 s (bands at 244 k-points) to 34 s (bands at 252 k-points) on 16 vCPUs, summing to 93 s.", "BoltzTraP2, band interpolation and Boltzmann transport (11 atoms, 5 bands, 623 irreducible k-points): 20 s on 4 vCPUs (AMD EPYC).", "Together these used 30 vCPU-minutes."]}}